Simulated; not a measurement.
{"formula": "BaMnV2O8", "space_group": "C2/m", "property": "relaxed structure and formation energy", "method": {"name": "r²SCAN+U (U = 1.7 eV on Mn and 1 eV on V)", "program": "dft", "known_error": "On oxides and halides with a U in our tests, it missed measured formation enthalpies by 0.03 eV per atom and volumes by 1% on average. Its competing phases and elements may have used any of our builds. Put on one zero, their energies agreed within 0.13 meV per atom in nine of ten, but about one magnetic run in fifty ended in another state."}, "notes": ["A learned potential took the relaxation's first steps, and DFT finished it. No distortion of lower symmetry was looked for, except any that an order of spins or orbitals brings, so the crystal may be unstable against one.", "The hull is built from a list of measured and predicted phases of these elements, in the same method. Most of those were relaxed by a learned potential and then loosely by DFT, which in a few left the potential's cell as it was.", "The energies of the metals with a U, and of O₂, F₂ and Cl₂, each have a shift that is fitted to measured formation enthalpies.", "A label such as O1 counts that element's sites, in the structure's order.", "The formation energy is relative to bcc Ba, Mn's fitted energy, V's fitted energy and O₂'s fitted energy.", "Our list of phases has no other structure of this formula, so none was compared.", "In our tests on oxides, the gap in r²SCAN with a U missed measured ones by 0.5 eV on average, and was about as often too wide as too narrow.", "r²SCAN+U can choose the wrong magnetic order, or give one to a crystal that really has none."], "caution": "Some of these results are doubtful; see the notes after them.", "values": {"formation_energy_eV_per_atom": -2.496, "energy_above_hull_meV_per_atom": 0, "band_gap_eV": 2.32, "gap_is_direct": false, "least_direct_gap_eV": 2.38, "density_g_per_cm3": 4.01, "volume_Å3_per_atom": 14.57, "magnetic_order": "ferromagnetic", "kind_of_order_is_decided_in_this_method": false, "net_moment_μB_per_formula_unit": 3.0, "dimensions_of_bonding": 3, "is_polar": false, "nearest_neighbours_Å": {"V–O": 1.66, "Mn–O": 1.86, "Ba–O": 2.74}, "neighbours": {"Ba": "10 O (4 at 2.74, 2 at 2.83 and 4 at 3.21 Å)", "Mn": "6 O (2 at 1.86 and 4 at 1.89 Å) [MnO₆ octahedron]", "V": "4 O (1 at 1.66, 1 at 1.69 and 2 at 1.75 Å) [VO₄ tetrahedron, angles 106 to 113°]", "O1": "1 V at 1.69 Å and 1 Mn at 1.86 Å (V–O–Mn 145°)", "O2": "1 V at 1.66 Å and 3 Ba (1 at 2.83 and 2 at 3.21 Å)", "O3": "1 V at 1.75 Å, 1 Mn at 1.89 Å (V–O–Mn 133°) and 1 Ba at 2.74 Å"}, "shortest_distances_of_other_pairs_Å": {"Mn–V": 3.34, "Ba–V": 3.67, "Ba–Mn": 3.77, "V–V": 3.82}, "lowest_mixture_of_other_formulas": [{"formula": "BaV2O6", "space_group": "C222", "share_of_atoms": 0.75, "formation_energy_eV_per_atom": -2.714, "structure_is_from": "the Materials Project"}, {"formula": "MnO2", "space_group": "P4_2/mnm", "share_of_atoms": 0.25, "formation_energy_eV_per_atom": -1.836, "structure_is_from": "the Materials Project"}], "energy_above_that_mixture_meV_per_atom": -2}, "structure": {"cell": {"a": 8.49, "b": 5.486, "c": 7.532, "beta": 94.38}, "sites": [["Ba", "2a", 0, 0, 0], ["Mn", "2c", 0, 0, 0.5], ["V", "4i", 0.3724, 0, 0.6981], ["O", "4i", 0.2191, 0, 0.5411], ["O", "4i", 0.3159, 0, 0.9039], ["O", "8j", 0.0125, 0.2382, 0.3203]], "relaxed_in": "r²SCAN+U (U = 1.7 eV on Mn and 1 eV on V)", "before_relaxation": {"source": "a calculated one, made by putting other elements into a structure from the Materials Project or the Crystallography Open Database and relaxing it with the learned potential PET-OMat", "space_group": "C2/m", "cell": {"a": 8.691, "b": 5.577, "c": 7.646, "beta": 93.36}, "sites": [["Ba", "2a", 0, 0, 0], ["Mn", "2c", 0, 0, 0.5], ["V", "4i", 0.368, 0, 0.6987], ["O", "4i", 0.2161, 0, 0.5441], ["O", "4i", 0.3117, 0, 0.9067], ["O", "8j", 0.0176, 0.2367, 0.3196]]}}, "notes_on_the_results": {"notes": ["Through its 10 O, Ba shares edges with 6 Ba, 2 Mn and 4 V, and corners with 2 V. Through its 6 O, Mn shares edges with 2 Ba, and corners with 6 V. Through its 4 O, V shares edges with 2 Ba, and corners with 1 Ba and 3 Mn.", "The magnetic order is undecided, since the lowest states are too close to rank with confidence.", "The gap depends on the order: in r²SCAN+U and on the same k-points, another state, with opposed spins and no net moment, has a gap that is 0.08 eV wider.", "Occupations of the d shells' natural orbitals, out of 1 for each spin, with U = 1.7 eV on Mn and 1 eV on V: Mn, majority 0.99 × 3, 0.47, 0.46 and minority 0.32 × 2, 0.13 × 2, 0.12; V, majority 0.37, 0.35, 0.34, 0.30 × 2 and minority 0.36, 0.34, 0.33, 0.29, 0.28.", "The band gap is indirect, from the zone-boundary point k = (0, 0, 0.5) to a point near k = (0.4, 0, 0.02). Both edges of the gap belong to the majority spin. The least direct gap within one spin lies at a point near k = (0.31, 0, −0.18). Here k is in the reciprocal axes of the conventional cell."]}, "run_times": {"relaxation_and_ground_state": ["The learned potential PET-OMat, first guess at the structure, which DFT may not use (12 atoms): 8 s on 4 vCPUs (Intel Xeon).", "r²SCAN+U single point, 8 runs: from 9 s (12 atoms, 63 k-points, light settings) to 20 s (24 atoms, 30 k-points, spin-polarised, light settings) on 4 vCPUs (AMD EPYC), summing to 1.8 min.", "r²SCAN+U single point, 8 runs (spin-polarised): from 9 s (24 atoms, 32 k-points, light settings) to 37 s (24 atoms, 128 k-points) on 16 vCPUs (AMD EPYC), summing to 2.1 min.", "r²SCAN+U relaxation (12 atoms, 48 k-points, spin-polarised, 6 steps): 9 s on 16 vCPUs (AMD EPYC).", "r²SCAN+U single point with band energies, 3 runs (12 atoms, 256 k-points, spin-polarised): from 12 s (bands at 20 k-points) to 22 s (bands at 117 k-points) on 16 vCPUs (AMD EPYC), summing to 47 s.", "Together these used 57 vCPU-minutes."]}}